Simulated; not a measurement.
{"formula": "Cs2Ce(BO3)2", "space_group": "R-3m", "property": "effective masses", "method": {"name": "r²SCAN without spin–orbit coupling or phonons, as the bare bands' conductivity masses, averaged over each edge's carriers at 300 K", "program": "The DFT code and BoltzTraP2 26.3.1"}, "notes": ["A carrier's mass is the harmonic mean over directions.", "The distance to the next band is the least at one k-point, among the states within 0.1 eV of the edge.", "A density-of-states mass gives the effective density of states at 300 K, and can lie under the conductivity mass where a band isn't parabolic.", "Values are capped at 50 mₑ. A heavier mass is only rough, and the interpolation's noise can make it far too light.", "The remaining notes are on the crystal's structure and ground state.", "The gap in r²SCAN is typically 20 to 30% too narrow, by our tests."], "caution": "Some of these results are doubtful; see the notes after them.", "values": {"electron_mass_mₑ": "over 50", "electron_masses_by_direction_mₑ": {"in the ab plane": "over 50", "along c": "over 50"}, "electron_density_of_states_mass_mₑ": 28, "effective_density_of_conduction_states_at_300_K_per_cm3": 3.7e+21, "conduction_bottom_at": "Γ", "distance_to_the_next_conduction_band_eV": 0.13, "hole_mass_mₑ": 2.5, "hole_masses_by_direction_mₑ": {"in the ab plane": 1.7, "along c": "over 50"}, "hole_density_of_states_mass_mₑ": 4.2, "effective_density_of_valence_states_at_300_K_per_cm3": 2.1e+20, "valence_top_at": "Γ", "distance_to_the_next_valence_band_eV": 0.41}, "structure": {"cell": {"a": 5.609, "c": 20.359}, "sites": [["Cs", "6c", 0, 0, 0.2119], ["Ce", "3a", 0, 0, 0], ["B", "6c", 0, 0, 0.3959], ["O", "18h", 0.1424, 0.8576, 0.6032]], "relaxed_in": "r²SCAN", "starting_structure": "a calculated one from the Alexandria database"}, "ground_state": {"method": "r²SCAN", "program": "dft", "energy_above_hull_meV_per_atom": 27, "magnetic_order": "none"}, "notes_on_the_results": {"notes": ["Electrons, whose edge lies at Γ: 180 mₑ in the ab plane and 360 along c, with a harmonic mean of 210. Their density-of-states mass, with all bands and valleys, is 27.7 mₑ. At the edge's own wavevector, the next band lies 0.20 eV higher. Among the states within 0.1 eV of the edge, that vertical distance falls to about 0.13 eV.", "Holes, whose edge lies at Γ: 1.68 mₑ in the ab plane and 330 along c, with a harmonic mean of 2.51. Their density-of-states mass, with all bands and valleys, is 4.18 mₑ. At the edge's own wavevector, the next band lies 0.48 eV lower. Among the states within 0.1 eV of the edge, that vertical distance falls to about 0.41 eV.", "The gap of these bands, 1.55 eV, is well under HSE06's with spin–orbit coupling, 3.00, so their edges may be other states than the real ones, or have other shapes.", "The conduction band may be cerium's 4f, which r²SCAN misplaces."], "on_the_method": {"known_error": "We have no test on bands as narrow as its electrons', whose masses depend strongly on the functional, and whose real carriers often hop as small polarons."}}, "run_times": {"this_property": ["r²SCAN single point with band energies, 2 runs (11 atoms, 4×4×4 k-mesh): 12 s (bands at 91 k-points) and 23 s (bands at 40 k-points) on 4 vCPUs (Intel Xeon).", "r²SCAN single point with band energies, 2 runs (11 atoms, 4×4×4 k-mesh, bands at 320 k-points): 12 to 15 s each on 16 vCPUs (Intel Xeon).", "BoltzTraP2, band interpolation and Boltzmann transport (11 atoms, 7 bands, 107 irreducible k-points): 4 s on 4 vCPUs (AMD EPYC).", "Together these used 9.8 vCPU-minutes."]}}